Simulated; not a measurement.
{"formula": "Ni2Ge3O8", "space_group": "C2/m", "property": "refractive index and optical absorption", "method": {"name": "r²SCAN+U by independent particles, moved to HSE06's gap, without excitons, local fields, phonons or spin–orbit coupling", "program": "dft", "known_error": "We have no test on magnets, and in our tests on 54 other crystals with direct gaps over 1.2 eV, it missed the refractive index measured below the gap by 3% on average."}, "notes": ["In a magnet one shift for all transitions is crude, and those within an ion's own shell, which colour many such crystals, are missing.", "The onsets share the error of HSE06's gap. In our tests on 44 magnetic insulators of 3d metals, HSE06 missed the measured gap, mostly an edge of absorption, by 0.7 eV on average, and was usually too wide.", "The remaining notes are on the crystal's structure and ground state.", "In our tests on oxides of divalent Mn or Ni, the gap in r²SCAN with a U was mostly too narrow, by up to 1.8 eV.", "r²SCAN+U can choose the wrong magnetic order, or give one to a crystal that really has none."], "values": {"refractive_index_at_long_wavelengths": 1.91, "electronic_permittivity": 3.65, "refractive_index_at_589_nm": 1.94, "refractive_index_at_589_nm_by_polarisation": {"at 32° from a": 1.93, "at 24° from c": 1.94, "along b": 1.96}, "birefringence_at_long_wavelengths": 0.036, "birefringence_at_589_nm": 0.034, "abbe_number": 42, "onset_of_direct_absorption_at_1_per_μm_eV": 4.58, "onset_above_band_gap_eV": 0.4, "onset_of_direct_absorption_at_10_per_μm_eV": 5.41, "direct_absorption_at_589_nm_per_μm": 0, "efficiency_of_an_ideal_solar_cell_0.5_μm_thick_by_direct_absorption_percent": 0.0}, "structure": {"cell": {"a": 9.603, "b": 5.705, "c": 4.893, "beta": 97.6}, "sites": [["Ni", "4i", 0.2898, 0, 0.9388], ["Ge", "2a", 0, 0, 0], ["Ge", "4h", 0, 0.2592, 0.5], ["O", "4i", 0.1002, 0, 0.3523], ["O", "4i", 0.3939, 0, 0.6176], ["O", "8j", 0.1152, 0.2269, 0.853]], "relaxed_in": "r²SCAN+U (U = 2.4 eV on Ni)", "starting_structure": "a calculated one from the Alexandria database"}, "ground_state": {"method": "r²SCAN+U", "program": "dft", "energy_above_hull_meV_per_atom": 78, "magnetic_order": "antiferromagnetic"}, "notes_on_the_results": {"notes": ["Every transition is moved up by 1.12 eV, which makes the least direct gap 4.19 eV, as in HSE06. That is also its band gap.", "The transition across r²SCAN+U's least direct gap is forbidden or nearly so: its Kane energy 2|p|²/m is under 0.01 eV. The first transition at that point whose mean Kane energy is 1 eV or more lies 0.35 eV higher.", "Direct absorption that is under 1 per μm, but can still matter in a thick piece, begins at the least direct gap of 4.19 eV.", "Some polarisation reaches 1 per μm at 4.53 eV, and at 4.98 eV all of them do, a spread of 0.45 eV. The first polarisation lies at 32° from a and the last along b, 90° apart.", "Up to 11 eV, the mean ε₂, smoothed, has a peak of 2.4 at 5.9 eV."]}, "run_times": {"this_property": ["HSE06 single point (26 atoms, 24 k-points, spin-polarised): 40 s on 16 vCPUs (AMD EPYC).", "r²SCAN+U single point with independent-particle optics, 2 runs (26 atoms, 144 k-points, spin-polarised): 62 s (1 k-point for the optics, 58 empty bands) and 20 min (85 empty bands) on 16 vCPUs (AMD EPYC).", "Together these used 5.9 vCPU-hours."]}}